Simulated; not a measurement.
{"formula": "Sr6RhCu", "space_group": "P-31c", "property": "electric field gradients and quadrupole couplings", "method": {"name": "r²SCAN", "program": "dft", "known_error": "In our tests on 74 crystals, 83 quadrupole couplings of various elements lay typically 10% from the measured ones, and within 25% four times in five, though small ones can be far off."}, "notes": ["The gradients are for atoms at rest. Vzz is the tensor's principal value of largest size. A coupling is the size of eQVzz/h, for the isotope's tabulated quadrupole moment Q (Stone, IAEA, INDC(NDS)-0833, 2021)."], "caution": "Some of these results are doubtful; see the notes after them.", "values": {"sites": {"Sr": {"Vzz_1e21_V_per_m2": -5.43, "asymmetry": 0.19, "isotope": "87Sr", "quadrupole_coupling_size_MHz": 40.0, "highest_NQR_line_MHz": 6.65}, "Rh": {"Vzz_1e21_V_per_m2": 0.77, "asymmetry": 0.0}, "Cu": {"Vzz_1e21_V_per_m2": 0.63, "asymmetry": 0.0, "Vzz_axis": "along c", "isotope": "63Cu", "quadrupole_coupling_size_MHz": 3.36, "highest_NQR_line_MHz": 1.68}}}, "structure": {"cell": {"a": 7.418, "c": 14.37}, "sites": [["Sr", "12i", 0.0046, 0.3246, 0.1208], ["Rh", "2b", 0, 0, 0], ["Cu", "2c", "1/3", "2/3", 0.25]], "relaxed_in": "r²SCAN", "starting_structure": "a calculated one from the Alexandria database"}, "ground_state": {"method": "r²SCAN", "program": "dft", "energy_above_hull_meV_per_atom": 46, "magnetic_order": "none"}, "notes_on_the_results": {"notes": ["By Löwdin's projections, Cu's d orbitals hold 9.79 electrons, and dxy + dx²−y² − (dxz + dyz)/2 − dz² is 0.00, with z along the axis of Vzz. These counts move charge from anions to cations, so they compare only between sites with like neighbours, and to about 0.03 electron. A positive imbalance makes Vzz more positive, but uneven p orbitals, which aren't counted, often outweigh it.", "At Sr and Rh, a coarser mesh of k-points may change the gradient by up to a quarter, or by 0.04 × 10²¹ V/m² where it is small."]}, "run_times": {"this_property": ["r²SCAN single point with electric field gradients, 2 runs (16 atoms): 18 s (196 k-points) and 23 s (405 k-points) on 16 vCPUs (AMD EPYC).", "r²SCAN single point (16 atoms, 196 k-points): 26 s on 16 vCPUs (AMD EPYC).", "Together these used 18 vCPU-minutes."]}}